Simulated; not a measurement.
{"formula": "SrLu2F8", "space_group": "C2/m", "property": "orbital make-up of the electronic states", "method": {"name": "r²SCAN, with Löwdin's projections of the states", "program": "our DFT code", "known_error": "In our tests on 61 crystals, our DFT code and VASP agreed within 0.05 eV on a centre and 1 point on a share nine times in ten, but another choice of orbitals often changes a share by 10 to 60% of itself, and typically moves a centre by 0.1 eV, or by 0.3 for an early metal's d and 0.7 for a metal's p."}, "notes": ["Our DFT code projects the states on free atoms' orbitals, made orthogonal by Löwdin's method, and our own script averages over energy, so counts and shares are approximate.", "A shell's centre is the mean energy of the middle 80% of its filled states, over all its element's atoms, and its marks are the means around their 10% and 90% points. Its count includes its share of the bonds, so a formally empty shell has one too.", "What a shell has below the lowest energy that is counted, as in the 2s bands of N, O and F, is left out, so its count can be short.", "Energies are from the valence-band top, and states are counted down to −12 eV. A shell may have gaps between its marks, so its centre is a mean and needn't be a level. Weight in a distant band can pull a mark far out, and the centre too.", "The shares of the highest filled and the lowest empty state are means over any states that are degenerate with them. Those within 0.3 eV can differ, since a flatter band nearby can outweigh that state.", "The empty d shell of Sr is projected on for the shares, and not for the counts.", "The d shells of Sr and Lu are wide enough to take in part of the neighbours' states, so their weight in the filled states can be too high.", "r²SCAN puts Lu's filled 4f levels too high, so their centre is too shallow, and their share of the highest filled states can be too high.", "These states are calculated without spin–orbit coupling, which would split Lu 4f.", "The remaining notes are on the crystal's structure and ground state.", "r²SCAN puts Lu's filled 4f levels above fluorine's 2p band, so a fluoride's gap can be too narrow in r²SCAN. In our tests two Lu fluorides' gaps lay 1.2 to 1.3 eV under those with Y in place of Lu, against 0.2 to 0.3 in HSE06.", "The gap of a halide in r²SCAN is typically 25 to 35% too narrow, by our tests."], "caution": "Some of these results are doubtful; see the notes after them.", "structure": {"cell": {"a": 6.796, "b": 10.099, "c": 4.153, "beta": 101.27}, "sites": [["Sr", "2a", 0, 0, 0], ["Lu", "4h", 0, 0.3224, 0.5], ["F", "4g", 0, 0.2509, 0], ["F", "4i", 0.3833, 0, 0.2103], ["F", "8j", 0.1888, 0.1363, 0.5709]], "relaxed_in": "r²SCAN", "starting_structure": "a calculated one, made by putting other elements into a structure from the Materials Project or the Crystallography Open Database and relaxing it with the learned potential PET-OMat"}, "values": {"filled_shells": {"Lu 5d": {"electrons_per_atom": 0.9, "centre_eV": -3.05, "lower_mark_eV": -3.7, "upper_mark_eV": -1.6}, "Lu 4f": {"electrons_per_atom": 14.0, "centre_eV": -0.45, "lower_mark_eV": -1.1, "upper_mark_eV": -0.2}, "F 2p": {"electrons_per_atom": 5.6, "centre_eV": -2.17, "lower_mark_eV": -3.5, "upper_mark_eV": -0.8}}, "shares_within_0.3_eV_of_the_valence_band_top_percent": {"Lu 4f": 74, "F 2p": 25}, "shares_within_0.3_eV_of_the_conduction_band_bottom_percent": {"Lu 5d": 37, "F 2p": 3, "Sr 4d": 1, "the rest": 59}, "shares_of_the_highest_filled_state_percent": {"Lu 4f": 58, "F 2p": 42}, "shares_of_the_lowest_empty_state_percent": {"Lu 5d": 29, "F 2p": 1, "the rest": 69}}, "ground_state": {"method": "r²SCAN", "program": "our DFT code", "energy_above_hull_meV_per_atom": 10, "magnetic_order": "none"}, "notes_on_the_results": {"notes": ["The rest of the states lies in shells that aren't named, such as most elements' outer s, or in no orbital, as between the atoms. At the conduction-band bottom it is so large that the named shells are a poor description. Most metals' empty p shells aren't projected on, so their neighbours' counts and shares take in part of that weight."]}, "run_times": {"this_property": ["Our DFT code, r²SCAN single point with density of states, 2 runs (11 atoms, 150 k-points, 1,400-point k-mesh for the density of states): 13 to 35 s each on 16 vCPUs.", "Of these, the runs added for the analysis of the shells (methods run: r²SCAN) used 3.5 vCPU-minutes.", "Of these, the runs added for the analysis of the band edges (methods run: r²SCAN) used 9.3 vCPU-minutes.", "A calculation may also rest on runs that weren't added for it."]}}